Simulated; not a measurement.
{"formula": "Cu2CoF6", "space_group": "C2/m", "property": "orbital make-up of the electronic states", "method": {"name": "r²SCAN+U (U = 3 eV on Cu and 2.3 eV on Co), with Löwdin's projections of the states", "program": "our DFT code", "known_error": "In our tests on eleven compounds of Cr to Ni, VASP's U, which acts on other orbitals than our DFT code's, gave the d states 1 to 9 points more of the valence edge, in one made the lowest empty state another band's, and moved the d states' centre up by up to 0.4 eV and the anion's p down by up to 0.6 in the five where those were compared, while another choice of orbitals often changes a share by 10 to 60% of itself."}, "notes": ["Our DFT code projects the states on free atoms' orbitals, made orthogonal by Löwdin's method, and our own script averages over energy, so counts and shares are approximate.", "A shell's centre is the mean energy of the middle 80% of its filled states, over all its element's atoms, and its marks are the means around their 10% and 90% points. Its count includes its share of the bonds, so a formally empty shell has one too.", "What a shell has below the lowest energy that is counted, as in the 2s bands of N, O and F, is left out, so its count can be short.", "Energies are from the valence-band top, and states are counted down to −12 eV. A shell may have gaps between its marks, so its centre is a mean and needn't be a level. Weight in a distant band can pull a mark far out, and the centre too.", "The U lowers the filled states of the shell that it acts on and raises the empty ones, so these figures depend on its size.", "The shares of the highest filled and the lowest empty state are means over any states that are degenerate with them. Those within 0.3 eV can differ, since a flatter band nearby can outweigh that state.", "The rest of the states lies in shells that aren't named, such as most elements' outer s, or in no orbital, as between the atoms. Most metals' empty p shells aren't projected on, so their neighbours' counts and shares take in part of that weight.", "The remaining notes are on the crystal's structure and ground state.", "In our tests on five chlorides and bromides, the gap in r²SCAN with a U was up to 1.5 eV too narrow. We have tested no fluoride, whose gap may be several eV too narrow.", "r²SCAN+U can choose the wrong magnetic order, or give one to a crystal that really has none.", "Where Cu is beyond divalent, the gap and the moments can be false: r²SCAN with a U gave both to LaCuO₃, whose films are paramagnetic metals (Wang et al., arXiv:2504.07369, 2025)."], "caution": "The crystal's structure or ground state is in some doubt; see the notes after the results.", "structure": {"cell": {"a": 10.475, "b": 3.702, "c": 6.593, "beta": 122}, "sites": [["Cu", "4i", 0.1793, 0, 0.6262], ["Co", "2a", 0, 0, 0], ["F", "4i", -0.0041, 0, 0.6968], ["F", "4i", 0.2953, 0, 0.3846], ["F", "4i", 0.3652, 0, 0.9243]], "relaxed_in": "r²SCAN+U (U = 3 eV on Cu and 2.3 eV on Co)", "starting_structure": "a calculated one from the Alexandria database"}, "values": {"filled_shells": {"Cu 3d": {"electrons_per_atom": 9.1, "centre_eV": -3.08, "lower_mark_eV": -5.7, "upper_mark_eV": -1.2}, "Co 3d": {"electrons_per_atom": 7.1, "centre_eV": -2.15, "lower_mark_eV": -4.9, "upper_mark_eV": -0.1}, "F 2p": {"electrons_per_atom": 5.7, "centre_eV": -3.48, "lower_mark_eV": -5.7, "upper_mark_eV": -1.4}}, "shares_within_0.3_eV_of_the_valence_band_top_percent": {"Co 3d": 76, "F 2p": 18, "Cu 3d": 5, "the rest": 1}, "shares_within_0.3_eV_of_the_conduction_band_bottom_percent": {"Cu 3d": 78, "F 2p": 19, "Co 3d": 1, "the rest": 3}, "shares_of_the_highest_filled_state_percent": {"Co 3d": 81, "F 2p": 17, "Cu 3d": 1}, "shares_of_the_lowest_empty_state_percent": {"Cu 3d": 78, "F 2p": 17, "the rest": 5}}, "ground_state": {"method": "r²SCAN+U", "program": "our DFT code", "energy_above_hull_meV_per_atom": 70, "magnetic_order": "antiferromagnetic"}, "notes_on_the_results": {"notes": ["The remaining notes are on the crystal's structure and ground state.", "In its magnetic order, a distortion shifts atoms by up to 0.01 Å, which is averaged out in the structure that is given.", "The electrons with a U may settle in several states, and this is the lowest that a search found in this cell."]}, "run_times": {"this_property": ["Our DFT code, r²SCAN+U single point with density of states (18 atoms, 100 k-points, 990-point k-mesh for the density of states, spin-polarised): 84 s on 16 vCPUs (AMD EPYC)."]}}